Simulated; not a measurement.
{"formula": "Al2(SeO3)3", "space_group": "P6_3/m", "property": "electric field gradients and quadrupole couplings", "method": {"name": "r²SCAN", "program": "dft", "known_error": "In our tests on 74 crystals, 83 quadrupole couplings of various elements lay typically 10% from the measured ones, and within 25% four times in five, though small ones can be far off."}, "notes": ["The gradients are for atoms at rest. Vzz is the tensor's principal value of largest size. A coupling is the size of eQVzz/h, for the isotope's tabulated quadrupole moment Q (Stone, IAEA, INDC(NDS)-0833, 2021). A site's number counts its element's sites in the structure's order.", "The remaining notes are on the crystal's structure and ground state.", "The gap in r²SCAN is typically 20 to 30% too narrow, by our tests."], "values": {"sites": {"Al": {"Vzz_1e21_V_per_m2": 0.165, "asymmetry": 0.0, "Vzz_axis": "along c", "isotope": "27Al", "quadrupole_coupling_size_MHz": 0.586, "highest_NQR_line_MHz": 0.176}, "Se": {"Vzz_1e21_V_per_m2": -38.6, "asymmetry": 0.04}, "O1": {"Vzz_1e21_V_per_m2": 13.8, "asymmetry": 0.35, "isotope": "17O", "quadrupole_coupling_size_MHz": 8.53, "highest_NQR_line_MHz": 2.5}, "O2": {"Vzz_1e21_V_per_m2": 14.8, "asymmetry": 0.13, "isotope": "17O", "quadrupole_coupling_size_MHz": 9.18, "highest_NQR_line_MHz": 2.74}}}, "structure": {"cell": {"a": 7.749, "c": 7.12}, "sites": [["Al", "4f", "1/3", "2/3", 0.0562], ["Se", "6h", 0.3119, 0.0389, 0.25], ["O", "6h", 0.1264, 0.5302, 0.25], ["O", "12i", 0.1836, 0.755, 0.5646]], "relaxed_in": "r²SCAN", "starting_structure": "a guess, made by putting other elements into another crystal's structure, and relaxing or resizing it with learned potentials"}, "ground_state": {"method": "r²SCAN", "program": "dft", "energy_above_hull_meV_per_atom": 0, "magnetic_order": "none"}, "notes_on_the_results": {"notes": ["By Löwdin's projections, Al's p orbital along the axis of Vzz holds 0.42 electrons, and the two across it 0.43 each on average. These counts move charge from anions to cations, so they compare only between sites with like neighbours, and to about 0.03 electron. In our tests an imbalance of under 0.2 electron followed the gradient poorly."]}, "run_times": {"this_property": ["r²SCAN single point with electric field gradients (28 atoms, 150 k-points): 8 s on 16 vCPUs (AMD EPYC).", "r²SCAN single point (28 atoms, 150 k-points): 11 s on 16 vCPUs (AMD EPYC).", "Together these used 5.1 vCPU-minutes."]}}